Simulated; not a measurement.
{"subject": "A step of wet etching: the W–O bond of WO₂(OH)–OWO₂OH, attacked in water by HF₂⁻, with 3 further water molecules", "context": "The cluster is a free molecule that stands for one site of WO₃, as on the metal in an oxidising bath, with no lattice to hold it. A metal starts with at most four neighbours here, fewer than it has in many solids, and so may react far more easily than its film. Its levels include its uptake of water, which is taken to be fast, so they aren't like for like with a nonmetal's. It can take up only the case's own few waters, which it shares with any second metal, so it may still have too few. The etchant is met in buffered and dilute HF. Clusters and etchants are crossed systematically, so this needn't be a workable etch, and one step's rate isn't a film's etch rate.", "cluster_smiles": "[O]=[W](=[O])([OH])[O:2][W:1](=[O])(=[O])[OH]", "etchant_smiles": "[F-:3].F", "numbered_atoms": "1 is the centre, 2 leaves it, and 3 or an atom like it attacks. Protons on N, O, S and halogens are free to move, so the names are of the starting forms.", "total_charge": -1, "method": {"search": "A learned potential (OrbMol-v2), with a correction for the solvent that we fitted to DFT, searched at random for the complexes, intermediates and saddles, with protons passing directly or by way of the other molecules. It kept only paths on which the named etchant breaks the named bond, though a water may bind the centre too, and which leave the cluster's other bonds whole. So an attack by another of the molecules, on another bond or on a capping group may be faster. It also left out structures with a further bridge to a metal, which can be much lower. Most of that search ran on a quicker network that we taught to copy the potential, which then refined the lowest. A second search tried more of the waters on each metal, and other ways of sharing them and their protons, at the minima and saddles of the likelier paths, and a third did so again at those that then seemed to decide the barrier. DFT converged those that seemed clearly lower, and ωB97M-V chose among them. B3LYP-D4 binds each of a metal's ligands about 10 kJ/mol more weakly than ωB97M-V. That, and its liking for H₃O⁺, were then allowed for in choosing those forms, the paths and the side wells. All structures are closed shells, so no path by way of radicals, or of the solid's own electrons and holes, was searched.", "structures_and_vibrations": "B3LYP-D4 in PySCF, in a C-PCM continuum of water with SMD's radii (but at least 2 Å for metals), then converged the lowest candidates, followed each saddle downhill to both its ends by relaxations in short steps, and gave the vibrations, by differences of its forces. Its basis is def2-SVP on H to F, and def2-TZVP on heavier atoms without the main groups' f functions, with diffuse functions on N, chalcogens and halogens. Every structure, vibration and energy here is from DFT or beyond. ", "energies": "Final energies are single points by PySCF, in the def2-TZVPD basis with density fitting, in SMD's continuum of water at 25 °C, with SMD18's radii for Br and I and at least 2 Å for each metal. Elements past Kr have def2's scalar-relativistic core potentials, and there is no other relativity, no spin–orbit coupling and no counterpoise correction. The second continuum is C-PCM, with 1.2 times the van der Waals radii (1.32 Å for H, and at least 2.4 Å for metals) and no surface tensions. The values in a vacuum are on the same structures. There most ions with two or more negative charges don't bind their last electrons, which only the basis holds in. CCSD(T) is a composite estimate of its basis limit in a vacuum, with ωB97M-V's solvation energy added: Hartree–Fock in quadruple zeta, MP2's correlation extrapolated from triple and quadruple zeta (both by PySCF), and Psi4's DLPNO-CCSD(T) less its local MP2 in triple zeta, with its normal cut-offs, but for a tight one on pairs and looser ones on triples. The bases are jun-cc-pV(n+d)Z for H, B to F and Al to Cl, cc-pwCVnZ for the d block, and aug-cc-pwCVnZ less its highest diffuse shell for the heavier p block, with core potentials from Cu on. The d block's outer cores and the heavier p block's d shells are correlated, and other cores are frozen. On 14 small reactions of ours, the local approximation was 0.014 eV (0.6% of their mean size) from canonical CCSD(T) on average, and at most 0.04 eV (3%), and bound every complex a little too weakly.", "charges_and_bond_orders": "Charges, Wiberg's bond orders (both in intrinsic atomic orbitals) and frontier levels are ωB97M-V's in SMD. Atoms are numbered by their lines in that point's own structure, and angles are in degrees.", "free_energies": "A free energy adds to each method's energy the zero-point and thermal terms of a rigid rotor and harmonic oscillator, with Grimme's free-rotor entropy for soft modes, at 1 mol/L. Each state is the lowest arrangement that was found for it, with no symmetry number or entropy of conformers, so values are for one bond. Changes of conformer and of hydrogen bonds, the moves of protons away from an intermediate's centre or within the reactants' and products' complexes, and a metal's uptake of water are all taken to be fast.", "barriers_and_rates": "The barrier is the largest rise in free energy along the path, from the separate reactants, their complex, or any intermediate that is reached before that rise's top. B3LYP-D4, with estimated thermal terms, judges which minima off the path are so reached. But where such a minimum seemed deep enough to raise the barrier, and its way in lay within about 30 kJ/mol of that top, ωB97M-V at 25 °C settles it for all methods. Every method's barrier is along the path that is lowest by ωB97M-V, which needn't be its own lowest. Rates are Eyring's, with no tunnelling or recrossing. The continuum is that of pure water at 25 °C at every temperature, which is a rough stand-in for a hot or concentrated bath, and its own entropy is counted in the energy. Bringing molecules together costs a gas's entropy here, so a barrier from the separate reactants probably grows too fast with temperature, by roughly 15 kJ/mol in 100 K, and these rates give no reliable activation energy."}, "known_errors": "These calculations missed their check against measurements, in every method. On 31 measured rates of molecules in water, ωB97M-V's barriers are 13 kJ/mol (17%) off on average, which is over a hundredfold in rate. It orders 49 of 53 clearly different pairs of molecules' rates rightly, but its differences are about as far off as the measured ones are large. Against 19 etch rates of Si, Ge and their compounds, each taken as one site's barrier, it's 27 kJ/mol (30%) off, and orders only 16 of 21 clear pairs rightly, so it doesn't predict selectivities. Its 22 activation energies are 30 kJ/mol (51%) too low on average. No molecule tested an oxidation, fluoride's attack on Si, or any bond of Si or Ge but Si–O, and nothing tested HfO₂, ZrO₂, a low-k film or any III–V compound but AlN. For metals, ωB97M-V's barriers are 15 kJ/mol (29%) too low on average for eight exchanges on dissolved Al and Ga. Against nine etch rates of metals' oxides they are 44 (54%) too low, and order only 8 of 14 clear pairs rightly. In our own tests, three new searches in place of the one, with an earlier and less thorough way of following them up, moved 102 barriers by 4 kJ/mol (6%) on average, 13 of them by over 10, and by at most 26. Converging and vibrating the structures again in a triple-zeta basis on every atom moved 21 smaller cases' barriers by 1.2 kJ/mol (1.4%) on average, and by at most 4. The forces leave out the grid's response. Adding it, on a finer grid, moved 34 structures' free energies by 0.3 kJ/mol on average (0.4% of a typical barrier), and by at most 3.", "separate_reactants": {"about": "The zero of every level is the cluster alone at 1 mol/L, and the etchant together with its waters at 1 mol/L, each in the continuum. Its metal has taken up no more water there, so the other levels include any that it then binds. The etchant's waters are arranged as in a further search, for forms with fewer hydrogen bonds, whose softer vibrations lower the free energy. ", "cluster": {"centre": "W6", "centre's_charge": 2.16, "centre's_neighbours": [{"atoms": "W6–O5", "group": "O(W), which leaves", "length_ang": 1.892, "bond_order": 0.8, "charge": -0.81, "hydrogen_bonds_accepted": 0}, {"atoms": "W6–O7", "group": "OH", "length_ang": 1.877, "bond_order": 0.91, "charge": -0.78, "hydrogen_bonds_accepted": 0, "angle_from_the_leaving_atom": 113}, {"atoms": "W6–O8", "group": "O", "length_ang": 1.726, "bond_order": 1.68, "charge": -0.71, "hydrogen_bonds_accepted": 0, "angle_from_the_leaving_atom": 110}, {"atoms": "W6–O9", "group": "O", "length_ang": 1.725, "bond_order": 1.69, "charge": -0.71, "hydrogen_bonds_accepted": 0, "angle_from_the_leaving_atom": 109}], "highest_filled_eV": -11.31, "lowest_empty_eV": 0.129, "imaginary_modes_counted_as_real_per_cm": ["20i"]}, "etchant_with_its_waters": {"molecules": "HF₂⁻ + 3 H₂O", "highest_filled_eV": -11.33, "imaginary_modes_counted_as_real_per_cm": ["52i"]}}, "mechanism": "binding first: the metal takes a new group, beside its waters or in place of one, and the bond breaks afterwards", "lowest_path_found": [{"point": "the reactants' complex", "molecules": "W₂H₆O₉ + HF₂⁻ + H₂O", "free_energy_at_25_C_kJ_per_mol": {"ωB97M-V": -40.5, "PBE0-D3(BJ)": -35.6, "r²SCAN-D4": -54.0, "LC-ωPBE-D3(BJ)": -38.8, "ωB97M-V in C-PCM": -78.6}, "energy_without_thermal_terms_by_ωB97M-V_kJ_per_mol": -130.4, "centre": "W6", "centre's_charge": 2.05, "centre's_neighbours": [{"atoms": "W6–O5", "group": "O(W), which leaves", "length_ang": 1.976, "bond_order": 0.63, "charge": -0.84, "hydrogen_bonds_accepted": 0}, {"atoms": "W6–O7", "group": "O", "length_ang": 1.737, "bond_order": 1.65, "charge": -0.73, "hydrogen_bonds_accepted": 0, "angle_from_the_leaving_atom": 97}, {"atoms": "W6–O8", "group": "O", "length_ang": 1.734, "bond_order": 1.68, "charge": -0.7, "hydrogen_bonds_accepted": 0, "angle_from_the_leaving_atom": 99}, {"atoms": "W6–O9", "group": "OH", "length_ang": 1.927, "bond_order": 0.79, "charge": -0.83, "hydrogen_bonds_accepted": 0, "angle_from_the_leaving_atom": 151}, {"atoms": "W6–O13", "group": "OH₂", "length_ang": 2.303, "bond_order": 0.24, "charge": -0.74, "hydrogen_bonds_accepted": 0, "angle_from_the_leaving_atom": 77}, {"atoms": "W6–O14", "group": "OH₂", "length_ang": 2.347, "bond_order": 0.2, "charge": -0.74, "hydrogen_bonds_accepted": 0, "angle_from_the_leaving_atom": 76}]}, {"point": "saddle 1", "what": "Between the two ends of its descents, W6–F10 forms.", "unstable_mode_per_cm": "92i", "that_mode_mostly_changes": ["W6–F10"], "free_energy_at_25_C_kJ_per_mol": {"ωB97M-V": -28.9, "PBE0-D3(BJ)": -20.7, "r²SCAN-D4": -40.2, "LC-ωPBE-D3(BJ)": -22.7, "ωB97M-V in C-PCM": -71.3}, "energy_without_thermal_terms_by_ωB97M-V_kJ_per_mol": -125.7, "centre": "W6", "centre's_charge": 2.12, "centre's_neighbours": [{"atoms": "W6–O5", "group": "O(W), which leaves", "length_ang": 1.839, "bond_order": 0.98, "charge": -0.82, "hydrogen_bonds_accepted": 0}, {"atoms": "W6–O7", "group": "O", "length_ang": 1.733, "bond_order": 1.65, "charge": -0.73, "hydrogen_bonds_accepted": 0, "angle_from_the_leaving_atom": 109}, {"atoms": "W6–O8", "group": "O", "length_ang": 1.745, "bond_order": 1.55, "charge": -0.77, "hydrogen_bonds_accepted": 1, "angle_from_the_leaving_atom": 107}, {"atoms": "W6–O9", "group": "OH", "length_ang": 1.891, "bond_order": 0.88, "charge": -0.81, "hydrogen_bonds_accepted": 0, "angle_from_the_leaving_atom": 115}, {"atoms": "W6–F10", "group": "F", "length_ang": 2.952, "bond_order": 0.04, "charge": -0.63, "hydrogen_bonds_accepted": 3, "angle_from_the_leaving_atom": 77}]}, {"point": "intermediate 1", "what": "an intermediate with the bond whole, and a new group other than water on the metal", "molecules": "W₂H₉O₁₀F + F⁻", "free_energy_at_25_C_kJ_per_mol": {"ωB97M-V": -69.9, "PBE0-D3(BJ)": -52.2, "r²SCAN-D4": -80.0, "LC-ωPBE-D3(BJ)": -68.0, "ωB97M-V in C-PCM": -121.5}, "energy_without_thermal_terms_by_ωB97M-V_kJ_per_mol": -177.1, "centre": "W6", "centre's_charge": 2.09, "centre's_neighbours": [{"atoms": "W6–O5", "group": "O(W), which leaves", "length_ang": 1.881, "bond_order": 0.85, "charge": -0.82, "hydrogen_bonds_accepted": 0}, {"atoms": "W6–O7", "group": "O", "length_ang": 1.739, "bond_order": 1.64, "charge": -0.74, "hydrogen_bonds_accepted": 0, "angle_from_the_leaving_atom": 101}, {"atoms": "W6–O8", "group": "O", "length_ang": 1.739, "bond_order": 1.64, "charge": -0.74, "hydrogen_bonds_accepted": 0, "angle_from_the_leaving_atom": 101}, {"atoms": "W6–O9", "group": "OH₂", "length_ang": 2.287, "bond_order": 0.25, "charge": -0.76, "hydrogen_bonds_accepted": 0, "angle_from_the_leaving_atom": 82}, {"atoms": "W6–F11", "group": "F", "length_ang": 1.946, "bond_order": 0.56, "charge": -0.58, "hydrogen_bonds_accepted": 0, "angle_from_the_leaving_atom": 151}, {"atoms": "W6–O12", "group": "OH₂", "length_ang": 2.329, "bond_order": 0.22, "charge": -0.75, "hydrogen_bonds_accepted": 0, "angle_from_the_leaving_atom": 81}]}, {"point": "saddle 2", "what": "Between the two ends of its descents, W6–F10 forms and H17 moves from F10 to O13.", "unstable_mode_per_cm": "58i", "that_mode_mostly_changes": ["W6–F10"], "free_energy_at_25_C_kJ_per_mol": {"ωB97M-V": -45.4, "PBE0-D3(BJ)": -30.3, "r²SCAN-D4": -61.0, "LC-ωPBE-D3(BJ)": -40.9, "ωB97M-V in C-PCM": -94.7}, "energy_without_thermal_terms_by_ωB97M-V_kJ_per_mol": -141.3, "centre": "W6", "centre's_charge": 2.09, "centre's_neighbours": [{"atoms": "W6–O5", "group": "O(W), which leaves", "length_ang": 1.908, "bond_order": 0.77, "charge": -0.83, "hydrogen_bonds_accepted": 0}, {"atoms": "W6–O7", "group": "O", "length_ang": 1.735, "bond_order": 1.64, "charge": -0.74, "hydrogen_bonds_accepted": 0, "angle_from_the_leaving_atom": 104}, {"atoms": "W6–O8", "group": "O", "length_ang": 1.752, "bond_order": 1.58, "charge": -0.76, "hydrogen_bonds_accepted": 1, "angle_from_the_leaving_atom": 97}, {"atoms": "W6–O9", "group": "OH", "length_ang": 1.947, "bond_order": 0.75, "charge": -0.86, "hydrogen_bonds_accepted": 0, "angle_from_the_leaving_atom": 146}, {"atoms": "W6–F10", "group": "FH", "length_ang": 2.874, "bond_order": 0.05, "charge": -0.56, "hydrogen_bonds_accepted": 1, "angle_from_the_leaving_atom": 74}, {"atoms": "W6–F11", "group": "F", "length_ang": 2.075, "bond_order": 0.37, "charge": -0.64, "hydrogen_bonds_accepted": 1, "angle_from_the_leaving_atom": 80}], "other_changing_bonds": [{"atoms": "F10–H17", "length_ang": 1.074, "bond_order": 0.48}, {"atoms": "O13–H17", "length_ang": 1.305, "bond_order": 0.34}]}, {"point": "intermediate 2", "what": "an intermediate with the bond whole, and a new group other than water on the metal", "molecules": "W₂H₇O₉F₂⁻ + H₂O", "free_energy_at_25_C_kJ_per_mol": {"ωB97M-V": -97.8, "PBE0-D3(BJ)": -76.9, "r²SCAN-D4": -107.5, "LC-ωPBE-D3(BJ)": -93.4, "ωB97M-V in C-PCM": -153.5}, "energy_without_thermal_terms_by_ωB97M-V_kJ_per_mol": -201.3, "centre": "W6", "centre's_charge": 2.12, "centre's_neighbours": [{"atoms": "W6–O5", "group": "O(W), which leaves", "length_ang": 1.9, "bond_order": 0.81, "charge": -0.83, "hydrogen_bonds_accepted": 0}, {"atoms": "W6–O7", "group": "O", "length_ang": 1.745, "bond_order": 1.62, "charge": -0.76, "hydrogen_bonds_accepted": 0, "angle_from_the_leaving_atom": 98}, {"atoms": "W6–O8", "group": "O", "length_ang": 1.749, "bond_order": 1.56, "charge": -0.74, "hydrogen_bonds_accepted": 1, "angle_from_the_leaving_atom": 100}, {"atoms": "W6–O9", "group": "OH₂", "length_ang": 2.349, "bond_order": 0.21, "charge": -0.74, "hydrogen_bonds_accepted": 0, "angle_from_the_leaving_atom": 81}, {"atoms": "W6–F10", "group": "F", "length_ang": 1.946, "bond_order": 0.57, "charge": -0.59, "hydrogen_bonds_accepted": 0, "angle_from_the_leaving_atom": 155}, {"atoms": "W6–F11", "group": "F", "length_ang": 2.083, "bond_order": 0.35, "charge": -0.65, "hydrogen_bonds_accepted": 1, "angle_from_the_leaving_atom": 84}]}, {"point": "saddle 3", "what": "Between the two ends of its descents, W6–O5 breaks.", "unstable_mode_per_cm": "57i", "that_mode_mostly_changes": ["O5–W6"], "free_energy_at_25_C_kJ_per_mol": {"ωB97M-V": -45.1, "PBE0-D3(BJ)": -27.2, "r²SCAN-D4": -54.9, "LC-ωPBE-D3(BJ)": -39.9, "ωB97M-V in C-PCM": -96.8}, "energy_without_thermal_terms_by_ωB97M-V_kJ_per_mol": -138.8, "centre": "W6", "centre's_charge": 2.17, "centre's_neighbours": [{"atoms": "W6–O5", "group": "O(W), which leaves", "length_ang": 3.187, "bond_order": 0.03, "charge": -0.73, "hydrogen_bonds_accepted": 1}, {"atoms": "W6–O7", "group": "O", "length_ang": 1.727, "bond_order": 1.7, "charge": -0.71, "hydrogen_bonds_accepted": 0, "angle_from_the_leaving_atom": 178}, {"atoms": "W6–O8", "group": "O", "length_ang": 1.76, "bond_order": 1.48, "charge": -0.78, "hydrogen_bonds_accepted": 1, "angle_from_the_leaving_atom": 74}, {"atoms": "W6–O9", "group": "OH", "length_ang": 1.896, "bond_order": 0.88, "charge": -0.82, "hydrogen_bonds_accepted": 0, "angle_from_the_leaving_atom": 80}, {"atoms": "W6–F10", "group": "F", "length_ang": 1.964, "bond_order": 0.53, "charge": -0.61, "hydrogen_bonds_accepted": 0, "angle_from_the_leaving_atom": 68}, {"atoms": "W6–F11", "group": "F", "length_ang": 1.996, "bond_order": 0.48, "charge": -0.59, "hydrogen_bonds_accepted": 1, "angle_from_the_leaving_atom": 81}], "other_imaginary_modes_counted_as_real_per_cm": ["4i"]}, {"point": "the products' complex", "molecules": "WH₆O₆ + WH₃O₄F₂⁻", "free_energy_at_25_C_kJ_per_mol": {"ωB97M-V": -73.0, "PBE0-D3(BJ)": -49.8, "r²SCAN-D4": -79.1, "LC-ωPBE-D3(BJ)": -70.4, "ωB97M-V in C-PCM": -129.5}, "energy_without_thermal_terms_by_ωB97M-V_kJ_per_mol": -174.3, "centre": "W6", "centre's_charge": 2.15, "centre's_neighbours": [{"atoms": "W6–O5", "group": "OH₂(W), which leaves", "length_ang": 3.967, "bond_order": 0, "charge": -0.75, "hydrogen_bonds_accepted": 0}, {"atoms": "W6–O7", "group": "O", "length_ang": 1.735, "bond_order": 1.67, "charge": -0.72, "hydrogen_bonds_accepted": 0}, {"atoms": "W6–O8", "group": "O", "length_ang": 1.759, "bond_order": 1.52, "charge": -0.74, "hydrogen_bonds_accepted": 1}, {"atoms": "W6–O9", "group": "OH", "length_ang": 1.965, "bond_order": 0.69, "charge": -0.81, "hydrogen_bonds_accepted": 1}, {"atoms": "W6–F10", "group": "F", "length_ang": 1.941, "bond_order": 0.58, "charge": -0.58, "hydrogen_bonds_accepted": 0}, {"atoms": "W6–F11", "group": "F", "length_ang": 2.0, "bond_order": 0.47, "charge": -0.64, "hydrogen_bonds_accepted": 0}, {"atoms": "W6–O13", "group": "OH₂", "length_ang": 2.352, "bond_order": 0.21, "charge": -0.76, "hydrogen_bonds_accepted": 0}]}], "barrier": {"at_25_C_kJ_per_mol": {"ωB97M-V": 52.7, "PBE0-D3(BJ)": 49.7, "r²SCAN-D4": 52.6, "LC-ωPBE-D3(BJ)": 53.5, "ωB97M-V in C-PCM": 56.7}, "range_over_the_methods_kJ_per_mol": 7.0, "that_range_as_percent_of_ωB97M-V's_barrier": 13, "by_ωB97M-V_it_runs": "from intermediate 2 to saddle 3", "its_parts_by_ωB97M-V_kJ_per_mol": {"energy_in_a_vacuum": 61.5, "the_continuum": 1.0, "zero_point_energy": -6.7, "thermal_enthalpy": 0.0, "minus_T_times_entropy": -3.1}, "the_same_rise_by_the_structures'_B3LYP-D4_kJ_per_mol": 53.0}, "rates": [{"celsius": 25, "barrier_by_ωB97M-V_kJ_per_mol": 52.7, "log10_of_the_rate_per_second_with_1_mol_per_L_of_etchant": {"ωB97M-V": 3.6, "PBE0-D3(BJ)": 4.1, "r²SCAN-D4": 3.6, "LC-ωPBE-D3(BJ)": 3.4, "ωB97M-V in C-PCM": 2.9}}, {"celsius": 80, "barrier_by_ωB97M-V_kJ_per_mol": 52.5, "log10_of_the_rate_per_second_with_1_mol_per_L_of_etchant": {"ωB97M-V": 5.1, "PBE0-D3(BJ)": 5.5, "r²SCAN-D4": 5.1, "LC-ωPBE-D3(BJ)": 5.0, "ωB97M-V in C-PCM": 4.5}}], "another_path": {"mechanism": "binding first: the metal takes a new group, beside its waters or in place of one, and the bond breaks afterwards", "points": ["the reactants' complex", "saddle 1", "intermediate 1", "saddle 2", "intermediate 2", {"point": "saddle 4", "what": "Between the two ends of its descents, H17 moves from O12 to O5.", "unstable_mode_per_cm": "745i", "that_mode_mostly_changes": ["O5–H17", "O12–H17"], "free_energy_at_25_C_kJ_per_mol": {"ωB97M-V": -47.9, "PBE0-D3(BJ)": -44.4, "r²SCAN-D4": -67.4, "LC-ωPBE-D3(BJ)": -46.7, "ωB97M-V in C-PCM": -82.0}, "energy_without_thermal_terms_by_ωB97M-V_kJ_per_mol": -135.1, "centre": "W6", "centre's_charge": 2.13, "centre's_neighbours": [{"atoms": "W6–O5", "group": "O(W), which leaves", "length_ang": 2.233, "bond_order": 0.29, "charge": -0.87, "hydrogen_bonds_accepted": 1}, {"atoms": "W6–O7", "group": "O", "length_ang": 1.734, "bond_order": 1.68, "charge": -0.71, "hydrogen_bonds_accepted": 0, "angle_from_the_leaving_atom": 169}, {"atoms": "W6–O8", "group": "O", "length_ang": 1.731, "bond_order": 1.69, "charge": -0.7, "hydrogen_bonds_accepted": 0, "angle_from_the_leaving_atom": 88}, {"atoms": "W6–O9", "group": "OH₂", "length_ang": 2.291, "bond_order": 0.24, "charge": -0.75, "hydrogen_bonds_accepted": 0, "angle_from_the_leaving_atom": 81}, {"atoms": "W6–F10", "group": "F", "length_ang": 1.92, "bond_order": 0.61, "charge": -0.56, "hydrogen_bonds_accepted": 0, "angle_from_the_leaving_atom": 82}, {"atoms": "W6–F11", "group": "F", "length_ang": 1.919, "bond_order": 0.61, "charge": -0.56, "hydrogen_bonds_accepted": 0, "angle_from_the_leaving_atom": 81}], "other_changing_bonds": [{"atoms": "O5–H17", "length_ang": 1.211, "bond_order": 0.41}, {"atoms": "O12–H17", "length_ang": 1.207, "bond_order": 0.42}]}, {"point": "intermediate 3", "what": "an intermediate with the bond whole, and a new group other than water on the metal", "molecules": "W₂H₇O₉F₂⁻ + H₂O", "free_energy_at_25_C_kJ_per_mol": {"ωB97M-V": -66.1, "PBE0-D3(BJ)": -41.2, "r²SCAN-D4": -70.9, "LC-ωPBE-D3(BJ)": -61.6, "ωB97M-V in C-PCM": -114.9}, "energy_without_thermal_terms_by_ωB97M-V_kJ_per_mol": -170.4, "centre": "W6", "centre's_charge": 2.13, "centre's_neighbours": [{"atoms": "W6–O5", "group": "OH(W), which leaves", "length_ang": 1.999, "bond_order": 0.6, "charge": -0.84, "hydrogen_bonds_accepted": 0}, {"atoms": "W6–O7", "group": "O", "length_ang": 1.744, "bond_order": 1.63, "charge": -0.75, "hydrogen_bonds_accepted": 0, "angle_from_the_leaving_atom": 97}, {"atoms": "W6–O8", "group": "O", "length_ang": 1.731, "bond_order": 1.71, "charge": -0.7, "hydrogen_bonds_accepted": 0, "angle_from_the_leaving_atom": 96}, {"atoms": "W6–O9", "group": "OH₂", "length_ang": 2.324, "bond_order": 0.22, "charge": -0.75, "hydrogen_bonds_accepted": 0, "angle_from_the_leaving_atom": 84}, {"atoms": "W6–F10", "group": "F", "length_ang": 2.055, "bond_order": 0.39, "charge": -0.64, "hydrogen_bonds_accepted": 1, "angle_from_the_leaving_atom": 82}, {"atoms": "W6–F11", "group": "F", "length_ang": 1.937, "bond_order": 0.59, "charge": -0.57, "hydrogen_bonds_accepted": 0, "angle_from_the_leaving_atom": 158}]}, {"point": "saddle 5", "what": "Between the two ends of its descents, W6–O5 breaks.", "unstable_mode_per_cm": "57i", "that_mode_mostly_changes": ["O5–W6"], "free_energy_at_25_C_kJ_per_mol": {"ωB97M-V": -43.7, "PBE0-D3(BJ)": -24.5, "r²SCAN-D4": -50.9, "LC-ωPBE-D3(BJ)": -39.4, "ωB97M-V in C-PCM": -92.9}, "energy_without_thermal_terms_by_ωB97M-V_kJ_per_mol": -138.8, "centre": "W6", "centre's_charge": 2.16, "centre's_neighbours": [{"atoms": "W6–O5", "group": "OH(W), which leaves", "length_ang": 3.223, "bond_order": 0, "charge": -0.84, "hydrogen_bonds_accepted": 0}, {"atoms": "W6–O7", "group": "O", "length_ang": 1.731, "bond_order": 1.66, "charge": -0.73, "hydrogen_bonds_accepted": 0, "angle_from_the_leaving_atom": 171}, {"atoms": "W6–O8", "group": "O", "length_ang": 1.739, "bond_order": 1.64, "charge": -0.75, "hydrogen_bonds_accepted": 0, "angle_from_the_leaving_atom": 82}, {"atoms": "W6–O9", "group": "OH", "length_ang": 1.94, "bond_order": 0.74, "charge": -0.82, "hydrogen_bonds_accepted": 1, "angle_from_the_leaving_atom": 75}, {"atoms": "W6–F10", "group": "F", "length_ang": 1.945, "bond_order": 0.57, "charge": -0.59, "hydrogen_bonds_accepted": 0, "angle_from_the_leaving_atom": 82}, {"atoms": "W6–F11", "group": "F", "length_ang": 1.993, "bond_order": 0.47, "charge": -0.62, "hydrogen_bonds_accepted": 1, "angle_from_the_leaving_atom": 59}]}, "the products' complex"], "barrier_at_25_C_kJ_per_mol": {"ωB97M-V": 54.1, "PBE0-D3(BJ)": 52.4, "r²SCAN-D4": 56.6, "LC-ωPBE-D3(BJ)": 54.0, "ωB97M-V in C-PCM": 71.5}}, "net_reaction": {"about": "That bond's reaction with the neutral reagent, between separate molecules in the continuum with no explicit water, each at 1 mol/L but for water, which is pure. Against eight measured equilibria, ωB97M-V's net reactions are 28 kJ/mol (109%) too favourable for the four in which HF replaces a borate's OH, and 6 (47%) off on average for the rest. Against the NBS tables (Wagman et al., J. Phys. Chem. Ref. Data 11, Suppl. 2, 1982), ωB97M-V in SMD hydrates a lone HF 14 kJ/mol (43%) too weakly, and a water 4 kJ/mol (16%) too strongly, which by itself makes the side with HF too high.", "smiles": "F + [O]=[W](=[O])([OH])[O][W](=[O])(=[O])[OH] >> [O]=[W](=[O])([OH])[F] + [O]=[W](=[O])([OH])[OH]", "free_energy_at_25_C_kJ_per_mol": {"ωB97M-V": -12.1, "PBE0-D3(BJ)": -7.8, "r²SCAN-D4": -14.9, "LC-ωPBE-D3(BJ)": -10.4, "CCSD(T)": 1.3, "ωB97M-V in C-PCM": -11.5}, "energy_without_thermal_terms_by_ωB97M-V_kJ_per_mol": -3.3}, "other_saddles_or_held_points": {"about": "These are the structures' own B3LYP-D4 energies, with no thermal terms, above the reactants' complex. None is on the paths above.", "list": [{"between": ["intermediate 1", "an intermediate with the bond whole, and a new group other than water on the metal"], "is_a_saddle": true, "energy_kJ_per_mol": 20.0, "changing_bonds_ang": ["O–H 1.26", "O–H 1.16"]}, {"between": ["the products' complex", "an intermediate with the bond whole, and a new group other than water on the metal"], "is_a_saddle": true, "energy_kJ_per_mol": 24.9, "changing_bonds_ang": ["O–W 3.19"]}]}, "starts_in_the_search": 10010, "series": ["MO₂(OH)–OMO₂OH, in which what changes is the element M", "WO₂(OH)–OWO₂OH with each etchant"], "structures_ang": {"the separate cluster": ["O -0.228 2.588 -0.839", "W -0.956 1.049 -1.123", "O -0.570 0.574 -2.736", "O -2.811 1.260 -0.918", "O -0.239 -0.227 0.076", "W 1.154 -0.671 1.278", "O 2.332 -1.953 0.576", "O 2.083 0.738 1.639", "O 0.449 -1.233 2.748", "H -3.438 0.774 -1.482", "H 2.223 -2.899 0.780"], "the reactants' complex": ["O -1.192 -1.385 2.747", "W -0.173 0.012 2.565", "O 0.104 0.655 4.156", "O 1.506 -0.433 1.901", "O -1.042 1.365 1.614", "W -1.781 1.522 -0.213", "O -3.307 0.757 0.109", "O -2.140 3.218 -0.225", "O -1.632 1.265 -2.117", "F 0.913 -1.378 -1.899", "F 1.678 0.697 -2.554", "O 2.147 -2.307 0.255", "O 0.464 1.924 -0.535", "O -0.846 -0.631 -0.155", "H 1.721 -1.200 1.260", "H -1.503 0.365 -2.456", "H 1.351 -0.272 -2.287", "H 1.726 -2.044 -0.601", "H 1.745 -3.159 0.488", "H 0.909 1.521 -1.322", "H 1.049 1.756 0.222", "H -0.180 -0.917 -0.843", "H -1.517 -1.330 -0.114"], "saddle 1": ["O -0.450 -1.493 3.186", "W 0.209 -0.223 2.205", "O 0.249 1.161 3.253", "O 2.045 -0.805 2.274", "O -1.482 0.282 1.272", "W -2.336 1.323 0.021", "O -3.312 2.498 0.842", "O -1.102 2.183 -0.863", "O -3.508 0.383 -1.128", "F -1.338 -0.939 -1.591", "F 0.314 -0.330 -3.109", "O 2.252 -0.590 -1.218", "O 1.165 1.116 0.562", "O 0.235 -1.623 0.384", "H 2.737 -0.191 1.983", "H -2.969 -0.286 -1.618", "H -0.444 -0.592 -2.449", "H 1.722 -0.492 -2.040", "H 3.180 -0.664 -1.489", "H 1.664 0.591 -0.117", "H 0.525 1.655 0.051", "H -0.446 -1.414 -0.312", "H 1.088 -1.551 -0.100"], "intermediate 1": ["O 0.368 -1.087 -3.209", "W -0.558 -0.310 -1.960", "O -2.028 -1.230 -1.876", "O -1.303 1.203 -2.923", "O 0.392 -1.010 -0.427", "W 0.719 -1.907 1.194", "O 2.391 -2.344 0.998", "O -0.123 -3.401 0.907", "O 1.352 0.185 1.869", "F 0.692 2.247 0.560", "F 0.652 -1.989 3.137", "O -1.333 -0.936 1.713", "O -1.379 1.003 -0.145", "O 1.145 1.275 -1.755", "H -1.514 -0.166 1.115", "H 1.091 1.019 1.358", "H -2.131 1.564 -0.392", "H 1.211 0.375 2.809", "H -0.647 1.613 0.196", "H -0.682 1.913 -3.149", "H 2.018 0.852 -1.779", "H -1.421 -0.606 2.621", "H 1.089 1.737 -0.863"], "saddle 2": ["O -1.187 -0.851 -2.875", "W -0.749 -1.236 -1.237", "O 0.639 -2.295 -1.369", "O -2.087 -2.591 -0.868", "O 0.176 0.383 -0.821", "W 0.796 2.014 -0.048", "O 0.298 3.234 -1.176", "O 2.496 1.766 -0.390", "O 1.172 2.966 1.608", "F 1.539 -0.072 1.784", "F -0.998 1.794 0.970", "O -2.469 0.073 -0.360", "O 2.764 -1.116 0.037", "O -0.598 -1.482 1.086", "H -2.045 0.793 0.177", "H 0.090 -0.916 1.504", "H 2.116 -0.578 1.033", "H 0.384 3.172 2.136", "H 2.094 -1.608 -0.500", "H 2.978 -0.318 -0.486", "H -1.419 -1.343 1.585", "H -2.985 0.519 -1.051", "H -3.006 -2.309 -0.740"], "intermediate 2": ["O -0.081 -1.760 -2.051", "W -0.251 -0.029 -1.820", "O -1.698 0.379 -2.688", "O 0.997 0.646 -3.144", "O -0.929 -0.132 -0.020", "W -1.124 -0.986 1.666", "O -2.828 -1.346 1.555", "O -1.076 0.410 2.719", "O -0.773 -2.893 0.339", "F -0.791 -2.367 2.995", "F 0.952 -1.134 1.583", "O 1.771 -0.140 -0.644", "O 0.281 2.530 1.515", "O -0.023 2.120 -1.081", "H 2.184 0.723 -0.483", "H 0.671 2.630 -1.527", "H -0.203 1.829 2.007", "H -0.493 -2.643 -0.577", "H -0.083 -3.491 0.668", "H -0.112 3.365 1.809", "H 0.084 2.280 -0.094", "H 1.580 -0.522 0.257", "H 1.946 0.530 -2.984"], "saddle 3": ["O 0.933 1.671 1.242", "W -0.156 1.630 -0.347", "O -0.278 1.645 -2.288", "O -1.152 3.026 -0.078", "O -1.171 0.262 0.047", "W -0.035 -2.192 1.733", "O 0.562 -3.497 2.693", "O 0.883 -2.176 0.231", "O -1.613 -2.981 1.041", "F -1.234 -1.065 2.804", "F 1.183 -0.764 2.411", "O 1.664 2.979 -0.943", "O -2.376 -1.819 -1.240", "O 1.477 0.088 -0.991", "H 1.118 0.804 1.665", "H -1.982 -2.634 0.179", "H -2.006 -0.974 -0.891", "H 0.286 1.010 -2.756", "H 2.047 3.496 -0.214", "H 1.301 -0.796 -0.558", "H -3.328 -1.660 -1.336", "H 2.378 0.341 -0.736", "H 1.498 3.607 -1.666"], "the products' complex": ["O -0.626 -2.720 2.367", "W 0.118 -2.387 0.829", "O 1.997 -2.700 1.226", "O -0.116 -3.832 -0.102", "O 0.702 -0.356 1.793", "W -0.007 2.487 -0.880", "O 1.001 3.520 -1.843", "O 1.106 1.798 0.296", "O 0.043 0.835 -1.945", "F -0.735 3.880 0.257", "F -1.714 2.764 -1.884", "O 1.134 -1.307 -0.904", "O -1.605 1.333 0.403", "O -1.360 -1.298 0.097", "H 0.863 0.444 1.217", "H 0.070 -0.074 2.472", "H -2.514 1.530 0.131", "H 2.428 -2.038 1.790", "H 0.715 -0.495 -1.320", "H -1.513 0.339 0.337", "H -1.495 -1.370 -0.861", "H -0.569 0.766 -2.693", "H 2.078 -1.118 -0.784"], "saddle 4": ["O -0.526 1.264 2.147", "W -1.366 0.451 0.815", "O -2.488 -0.748 1.473", "O -2.246 1.659 -0.117", "O -0.093 -0.380 -0.327", "W 1.102 0.290 -2.090", "O 1.946 1.120 -3.357", "O 1.509 -1.368 -2.371", "O 0.306 2.323 -1.393", "F -0.635 0.322 -2.908", "F 2.363 0.689 -0.699", "O 0.565 -2.609 0.341", "O 1.081 3.211 0.991", "O -1.526 -3.300 1.733", "H -0.212 -2.967 0.888", "H -0.664 2.347 -1.261", "H 0.248 -1.499 -0.012", "H 0.681 2.679 -0.531", "H 0.652 -3.173 -0.445", "H 0.568 2.557 1.524", "H 2.011 3.034 1.200", "H -1.328 -3.497 2.662", "H -1.946 -2.404 1.737"], "intermediate 3": ["O -0.982 1.921 1.625", "W -1.583 0.360 1.083", "O -0.773 -0.789 2.428", "O -3.212 0.299 1.680", "O 0.479 -0.059 0.142", "W 1.845 0.902 -0.956", "O 2.950 1.237 0.350", "O 2.519 -0.508 -1.701", "O 0.738 2.799 -0.196", "F 0.250 1.102 -2.237", "F 2.562 2.245 -2.153", "O -1.948 -1.805 0.205", "O -1.964 0.779 -0.755", "O 0.611 -2.755 0.079", "H -2.308 -1.764 -0.695", "H 0.168 3.196 -0.874", "H 0.637 -1.038 0.111", "H 0.124 2.583 0.560", "H -1.107 -2.318 0.133", "H -1.204 0.879 -1.374", "H 1.009 -3.205 0.841", "H 0.996 -3.176 -0.706", "H 0.192 -0.887 2.412"], "saddle 5": ["O 3.395 1.249 -0.532", "W 1.715 1.645 -0.277", "O 1.265 -0.363 -1.389", "O 1.756 3.141 0.603", "O 1.312 0.462 1.205", "W -1.279 -0.950 2.501", "O -2.613 -1.920 3.028", "O -1.511 0.647 3.147", "O -1.845 -0.435 0.719", "F 0.013 -1.442 3.869", "F 0.052 -2.000 1.452", "O -0.591 1.678 -0.275", "O -1.104 -1.694 -1.570", "O 1.303 2.385 -2.033", "H -1.667 -1.493 -2.335", "H -1.660 -1.037 -0.043", "H -0.961 -2.654 -1.601", "H 1.710 -0.488 -2.241", "H -0.997 1.860 -1.136", "H 1.175 1.781 -2.780", "H 0.372 -0.785 -1.471", "H 1.246 -0.494 1.032", "H -1.087 0.908 0.125"]}, "run_times": ["search by a learned potential (OrbMol-v2) plus a model of solvation, 6 runs (11 to 23 atoms): 97 to 2,391 s each on 16 vCPUs (AMD EPYC, Intel Xeon).", "convergence of saddles, with the descents to their ends, by B3LYP-D4 in C-PCM water, in PySCF, 12 runs (23 atoms): 340 to 1,136 s each on 16 vCPUs (AMD EPYC, Intel Xeon).", "relaxation of the lowest candidates by B3LYP-D4 in C-PCM water, in PySCF, 13 runs (23 atoms): 104 to 1,073 s each on 16 vCPUs (AMD EPYC, Intel Xeon).", "vibrations by B3LYP-D4 in C-PCM water, in PySCF, 16 runs (23 atoms): 558 to 796 s each on 32 vCPUs (AMD EPYC, Intel Xeon).", "def2-TZVPD single points in PySCF, in four functionals in SMD water, and in ωB97M-V also in C-PCM and a vacuum, 22 runs (23 atoms): 663 to 1,184 s each on 8 vCPUs (AMD EPYC, Intel Xeon).", "relaxation of the lowest candidates by B3LYP-D4 in C-PCM water, in PySCF (11 atoms): 675 s on 8 vCPUs (Intel Xeon).", "vibrations by B3LYP-D4 in C-PCM water, in PySCF (11 atoms): 156 s on 16 vCPUs (AMD EPYC).", "relaxation of the lowest candidates by B3LYP-D4 in C-PCM water, in PySCF, 7 runs (2 to 12 atoms): 12 to 130 s each on 4 vCPUs (AMD EPYC, Intel Xeon).", "vibrations by B3LYP-D4 in C-PCM water, in PySCF, 6 runs (2 to 12 atoms): 7 to 189 s each on 4 vCPUs (AMD EPYC, Intel Xeon).", "def2-TZVPD single points in PySCF, in four functionals in SMD water, and in ωB97M-V also in C-PCM and a vacuum, 6 runs (2 to 12 atoms): 11 to 511 s each on 4 vCPUs (AMD EPYC, Intel Xeon).", "search by a learned potential (OrbMol-v2) plus a model of solvation, 3 runs (2 to 7 atoms): 11 to 144 s each on 4 vCPUs (AMD EPYC)."]}